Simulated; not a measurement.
{"what": "Modifying a surface, as before an etch: H replaced by F, on diamond(111), with one H on each top C atom", "coverage": "8 exchanges in the cell, which is 9.1 per nm², or 1/2 for each (1×1) cell of the unreconstructed face", "series": "The coverage changes, through 1, 4, 8, 12 and 16 in the cell.", "method": "Plane-wave PAW DFT in our DFT code, with a smooth cutoff centred on 570 eV, a Γ-centred 3×3 mesh, a dipole correction, and Gaussian smearing of 0.02 eV, extrapolated to zero. Slabs and gases were relaxed in r²SCAN+rVV10. RPBE, rev-vdW-DF2 and HSE06 are single points on the r²SCAN+rVV10 structures and lattice, and of those only rev-vdW-DF2 has dispersion. The cell keeps the untreated lattice, so a modified layer can be strained. Energies have no zero-point, thermal or spin–orbit terms, and none is a barrier. Each slab's energy had a search for lower electronic states, spin-polarised ones included (a lighter one in HSE06). Each gas is the lowest of a few shapes, in each functional's own lowest spin, which needn't be the measured ground state.", "starting_surface": "C₉₆H₃₂, over 87.7 Å². The slab was cut from the bulk crystal, with 3 bilayers and an H-capped back. The lowest bilayer and its H are held.", "search": "Basin hopping with short anneals, on the learned potentials PET-MAD-XS and PET-MAD-S (1.6), which have no spin, tried 17,235 structures, with the added atoms on the surface, in its bonds and beneath it. The lowest structures at a lower coverage (repeated at other sites) and with other added elements were also tried here, first on a learned potential. The surface's own atoms could move, but none was added or lost beyond the exchange, which fixes only the net composition. A structure didn't count if a molecule had come off (but for a hydride that hydrogen bonds hold), if two like added atoms had bonded, if one lay among the held atoms, or if it stood over 6 Å above the starting top. DFT calculated 16 of them and relaxed 16, with PET-MAD-S choosing the optimiser's steps. The lowest in this cell needn't be the real surface's form, nor one that it can reach.", "known_errors": "This kind's check against measurements passed for structures, and missed for energies and levels. In r²SCAN+rVV10, 25 bond lengths of adatoms on metals, Si and Ge were off by a mean 1.3% (0.03 Å), and the commonest site was right in all 30 layers, though for I on Ni(100) the lowest structure was a rebuilt one, and not the measured overlayer. It overbound H, O, Cl and I on metals by a mean 12% of the bond to the free atom (0.41 eV in 14 cases, against a mark of 8%), and by 28% in the four with a halogen. On those 14, rev-vdW-DF2 erred by 12% and RPBE by 5%. They take the lowest calculated coverage, which can be below the measured one. In r²SCAN+rVV10, eight changes of a work function, ionisation energy or electron affinity were off by a mean 38% (0.51 eV, against a mark of 25%), and 11 of 12 measured signs were right. The largest error was 87% (2.6 eV), for O on diamond, where the search found a rebuilt layer that the real surface needn't have. No binding energy was checked on a semiconductor. Against nine measured enthalpies of reactions among main-group gases, the bare electronic energies were off by a mean 2% (0.16 eV) in r²SCAN+rVV10, 8% in RPBE, 5% in rev-vdW-DF2 and 2% in HSE06. Against four of tungsten's fluorides, which also lack spin–orbit coupling, r²SCAN+rVV10 overbound by a mean 7% (0.9 eV). Removal energies haven't been checked against measurements, and aren't etch rates. They can jump by several eV between coverages, with how well the hole heals. Of about 1,600 whose remaining atoms another calculation also reached, a fifth were over 10% lower with the rest in its lowest known form. RPBE's removal energies can be far below the others'. In one test each on Si, TiN and HfO₂, relaxing the slabs in RPBE at its own volume raised them by 1, 5 and 19% (up to 0.65 eV), which closed under a fifth of that difference. A second search, twice as hard and from another seed, ended over 0.05 eV a cell above or below the first in 3 of 78 plain overlayers, and in 33 of 76 rebuilt layers. Those 33 differed by a median 3% of the mean reaction energy (0.04 eV), and four by over 10%. On the same structures and one k-point, VASP differed from our DFT code by a mean 0.7% in both 173 reaction energies (0.01 eV) and 100 removal energies (0.03 eV).", "lowest_structure_in_r²SCAN+rVV10": "The added atoms lie on the surface, and break none of its back bonds.", "reaction_energies_eV (negative is downhill)": [{"reaction": "H(surface) + HF(g) → F(surface) + H₂(g)", "mean_from_the_starting_surface": {"r²SCAN+rVV10": 0.79, "RPBE": 1.05, "rev-vdW-DF2": 0.8, "HSE06": 1.03}, "methods_on_its_sign": "they agree", "mean_from_4_to_8_in_the_cell": {"r²SCAN+rVV10": 0.94, "RPBE": 1.22, "rev-vdW-DF2": 0.96, "HSE06": 1.19}}, {"reaction": "H(surface) + 1/2 F₂(g) → F(surface) + 1/2 H₂(g)", "mean_from_the_starting_surface": {"r²SCAN+rVV10": -2.02, "RPBE": -1.65, "rev-vdW-DF2": -1.91, "HSE06": -1.87}, "methods_on_its_sign": "they agree"}], "taking_off_an_atom": {"about": "The energy to take one atom of the surface into the gas, alone or with ligands from within 5 Å. PET-MAD-S ranked up to 12 unlike atoms that have enough within that reach, mostly with only their own and the nearest others, and DFT relaxed what the easiest of those left behind. That had no further search, so each value is an upper bound on its reaction's energy in this cell. A lone atom was taken from a modified site. Bonds and moves are net changes, since a like atom can drop into the hole. Only these products were tried.", "from_this_surface": [{"leaves_as": "CF(g)", "its_unpaired_electrons_in_r²SCAN+rVV10": 1, "energy_eV": {"r²SCAN+rVV10": 9.65, "RPBE": 8.52, "rev-vdW-DF2": 9.54, "HSE06": 9.78}, "methods_on_the_sign": "they agree", "bonds_cut": {"C–C": 3}, "its_ligands": "It had 1 of its 1 ligand already.", "atoms_tried": 4, "largest_move_of_the_rest_Å": 0.12}, {"leaves_as": "CF₂(g)", "its_unpaired_electrons_in_r²SCAN+rVV10": 0, "energy_eV": {"r²SCAN+rVV10": 8.86, "RPBE": 7.18, "rev-vdW-DF2": 8.36, "HSE06": 8.86}, "methods_on_the_sign": "they agree", "bonds_cut": {"C–C": 3, "C–F": 1}, "its_ligands": "It had 1 of its 2 ligands, and took 1 from other atoms.", "atoms_tried": 4, "largest_move_of_the_rest_Å": 0.17}, {"leaves_as": "CF₄(g)", "its_unpaired_electrons_in_r²SCAN+rVV10": 0, "energy_eV": {"r²SCAN+rVV10": 8.7, "RPBE": 6.95, "rev-vdW-DF2": 8.62, "HSE06": 8.56}, "methods_on_the_sign": "they agree", "bonds_cut": {"C–F": 3, "C–C": 3}, "its_ligands": "It had 1 of its 4 ligands, and took 3 from other atoms.", "atoms_tried": 4, "largest_move_of_the_rest_Å": 0.14, "doubts": ["Some of these results are doubtful; see the notes after them."], "notes_on_the_results": {"doubts": ["In r²SCAN+rVV10 the program warned of: unconfirmed state."]}}], "from_the_starting_surface": [{"leaves_as": "CH(g)", "its_unpaired_electrons_in_r²SCAN+rVV10": 1, "energy_eV": {"r²SCAN+rVV10": 11.48, "RPBE": 10.68, "rev-vdW-DF2": 11.51, "HSE06": 11.79}, "methods_on_the_sign": "they agree", "bonds_cut": {"C–C": 3}, "its_ligands": "It had 1 of its 1 ligand already.", "atoms_tried": 2, "largest_move_of_the_rest_Å": 0.11}]}, "the_modified_layer": {"about": "All in r²SCAN+rVV10, as means over each group. For the surface's own atoms, two numbers are the values before and after the modification. Bonds are judged by distance. A back bond joins two of the starting surface's atoms, other than H and terminal groups, and counts as broken once it's 25% longer or another atom has gone into it. ICOHP (more negative for a stronger covalent bond, and not a bond energy) and the bond order ICOBI come from our DFT code's own, still provisional projection, and compare only between bonds of the same elements. Bader's charges are left out where their basins are in doubt. Löwdin's depend on the projection, and show only trends.", "added_atoms": [{"atoms": "8 F, bonded to 1 C", "height_over_those_Å": 1.39, "Bader_charge_e": -0.65, "Löwdin_charge_e": -0.28, "F–C": {"length_Å": 1.395, "ICOHP_eV": -11.35, "ICOBI": 0.85}}], "lowest_and_highest_added_atom_over_the_starting_top_Å": [0.29, 0.29], "mean_distance_to_the_nearest_like_added_atom_Å": {"F": 2.57}, "the_surface's_atoms": [{"atoms": "8 C, bonded to 1 F of the added atoms", "rise_Å": 0.0, "Bader_charge_e": [0.02, 0.55], "change_of_Löwdin_charge_e": 0.45, "back_bonds_an_atom": {"before": 3.0, "kept": 3.0}, "kept_back_bonds": {"to": "C", "length_Å": [1.532, 1.533], "ICOHP_eV": [-10.78, -10.91], "ICOBI": [0.967, 0.946]}}], "broken_back_bonds_in_the_cell": 0}, "levels_eV": {"about": "The edges are the highest filled and lowest empty levels on the mesh, from the vacuum over the top face. The whole slab's are often states of its untreated back, so the upper half's take only levels with a third or more of their weight above about the starting slab's middle, and can jump by 1 eV or more as a level crosses that share. They are a thin slab's, which may be surface states, and aren't the bulk's ionisation energy or electron affinity.", "edges": {"r²SCAN+rVV10": {"before": {"whole_slab": [-3.81, -0.7], "upper_half": [-3.81, -0.7]}, "after": {"whole_slab": [-6.34, -3.16], "upper_half": [-6.34, "none near the gap"]}}, "HSE06": {"before": {"whole_slab": [-4.24, -0.72], "upper_half": [-4.24, -0.72]}, "after": {"whole_slab": [-6.94, -3.38], "upper_half": [-6.94, "none near the gap"]}}}, "rise_of_the_vacuum_level_over_the_held_atoms'_potential": {"r²SCAN+rVV10": 2.59, "RPBE": 2.49, "rev-vdW-DF2": 2.48, "HSE06": 2.76}}, "other_structures": {"others_that_r²SCAN+rVV10_relaxed_to_within_0.01_to_0.2_eV_a_cell": 8, "some_with_other_sites_or_bonds (which needn't be the next lowest)": [{"r²SCAN+rVV10_energy_above_this_one_eV_a_cell": 3.15, "added_atoms": "8 F bonded to 1 C. Broken bonds of the surface's own: 1. New ones: 1."}]}, "structure": {"about": "Relaxed in r²SCAN+rVV10, in Cartesian Å, and without its 48 deepest atoms.", "cell": [[10.062, 0.0, 0.0], [-5.031, 8.714, 0.0], [0.0, 0.0, 26.0]], "added": ["F 2.49 2.85 9.09", "F 6.26 0.68 9.09", "F 5.01 7.21 9.09", "F 8.83 0.77 9.09", "F -1.28 5.03 9.09", "F 1.29 5.13 9.09", "F 5.06 2.95 9.09", "F -2.48 7.31 9.09"], "others": ["H 3.77 0.73 8.81", "H 2.51 7.26 8.81", "H 6.28 5.08 8.81", "H 3.77 5.09 8.81", "H 7.54 2.91 8.81", "H 1.25 0.73 8.81", "H 0.00 7.27 8.81", "H -0.01 2.90 8.81", "C 0.00 7.26 7.72", "C 3.77 0.73 7.72", "C 3.77 5.08 7.72", "C 2.51 7.26 7.72", "C 7.54 2.91 7.72", "C 6.29 5.08 7.72", "C 1.26 0.73 7.72", "C 0.00 2.91 7.72", "C 6.29 0.72 7.70", "C 1.26 5.09 7.70", "C 2.51 2.89 7.70", "C 5.04 2.91 7.70", "C 8.81 0.73 7.70", "C 5.03 7.25 7.70", "C -2.51 7.27 7.70", "C -1.26 5.07 7.70", "C 5.03 1.45 7.22", "C 3.77 3.63 7.22", "C 3.77 7.99 7.22", "C 7.55 1.46 7.22", "C -2.52 5.81 7.22", "C -3.77 7.99 7.22", "C 1.25 3.63 7.22", "C 0.00 5.81 7.22", "C 2.52 5.81 7.21", "C 1.26 7.98 7.21", "C 6.29 3.64 7.21", "C 5.03 5.80 7.21", "C 0.01 1.46 7.21", "C -1.26 3.62 7.21", "C -1.25 7.99 7.21", "C 2.51 1.45 7.21", "C 0.00 5.81 5.67", "C 5.03 1.45 5.67", "C 3.77 7.99 5.67", "C 1.26 3.63 5.67", "C 3.77 3.63 5.67", "C 7.55 1.45 5.67", "C -3.77 7.99 5.67", "C -2.51 5.81 5.67", "C -1.26 7.99 5.67", "C 2.52 1.45 5.67", "C 2.52 5.81 5.67", "C 1.26 7.99 5.67", "C 6.29 3.63 5.67", "C 5.03 5.81 5.67", "C 0.00 1.45 5.67", "C -1.26 3.63 5.67", "C 3.77 2.18 5.16", "C 2.52 4.36 5.16", "C 2.51 8.71 5.16", "C 6.29 2.18 5.16", "C 6.29 6.53 5.16", "C 0.00 0.00 5.16", "C 0.00 4.36 5.16", "C -1.26 6.54 5.16", "C 1.26 6.53 5.16", "C 5.03 0.00 5.16", "C 5.03 4.36 5.16", "C 3.77 6.54 5.16", "C 8.80 2.18 5.16", "C -2.52 4.36 5.16", "C -2.52 8.71 5.16", "C 1.26 2.18 5.16"]}, "run_times": ["r²SCAN+rVV10 relaxation of the starting surface in our DFT code, with other functionals' single points (128 atoms): 671 s on 16 vCPUs (AMD EPYC 9755).", "r²SCAN+rVV10 relaxations of a gas in our DFT code, with other functionals' single points, 7 runs (2 to 5 atoms): 29 to 1,851 s each on 8 vCPUs (AMD EPYC).", "relaxations with the treatment undone, on the learned potential PET-MAD-S (1.6): 116 s on 16 vCPUs (Intel Xeon 6975P-C).", "r²SCAN+rVV10 relaxations of the surfaces that products leave behind, in our DFT code, with other functionals' single points, 2 runs (126 atoms): 3,069 to 4,378 s each on 16 vCPUs (AMD EPYC, Intel Xeon 6975P-C).", "HSE06 single points in our DFT code, from r²SCAN+rVV10's states, 2 runs (125 to 128 atoms): 67 to 92 s each on one H100.", "a look for atoms to remove, on the learned potential PET-MAD-S (1.6), 2 runs: 111 to 130 s each on 16 vCPUs (AMD EPYC 9755).", "basin hopping on the learned potentials PET-MAD-XS and PET-MAD-S (1.6), 2 runs (128 atoms): 2,128 to 2,266 s each on 16 vCPUs (AMD EPYC, Intel Xeon).", "r²SCAN+rVV10 relaxations of a coverage's candidates in our DFT code, with other functionals' single points (128 atoms): 2,294 s on 16 vCPUs (Intel Xeon 6975P-C).", "relaxations with a learned potential, and not DFT, 4 runs (128 atoms): 2 to 3 s each on one shared H100."]}